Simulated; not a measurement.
{"formula": "EuO", "space_group": "Fm-3m", "property": "a structure, formation energy and energy above competing phases from up to four learned potentials", "method": {"name": "a look by learned potentials, starting from the crystal as relaxed in r²SCAN", "program": "UPET 0.3.1; MACE 0.3.16; ASE 3.30", "run_in": "the learned potential PET-OMATPES", "as_run": ["Learned potentials relaxed the crystal again, with its symmetry kept, so the structure and all values here come from their relaxations and not from DFT's. They give no moments and no gap. This is PET-OMATPES's structure."], "in_general": "Up to four learned potentials, and not DFT, relax the crystal, its elements and its likeliest competing phases: PET-MAD 1.6 and PET-OMATPES, which learned r²SCAN, and PET-OMat and MACE-MPA-0, which learned PBE. The first that suits it gives the values. None has dispersion or tells magnetic orders apart. For nine in ten dense, nonmagnetic crystals, volume was within 1% of r²SCAN's, and energy above competing phases within 25 meV per atom. ASE relaxes each structure, and our own scripts compare their energies. A gas is taken as a solid, with a fixed correction to r²SCAN's gas in the potentials that learned that functional.", "caveats": ["In our tests against r²SCAN, PET-OMATPES's formation energies were typically 0.1 eV too low for each Eu (with a scatter of 0.05).", "The ground state's runs didn't search the filling of the open d or f shell, so a state of lower energy, perhaps with a gap, may have been missed."]}, "notes": ["potential | learned from | space group | volume (Å³ per atom) | formation energy (eV per atom) | height above the lowest mixture (meV per atom) | height above the formula's lowest other listed structure (meV per atom)", "PET-MAD is left out, since it didn't learn Eu soundly.", "In our tests against r²SCAN, PET-OMATPES's formation energies were typically 0.1 eV too low for each Eu (with a scatter of 0.05).", "Fixed settings of the potentials' relaxations of a crystal and its competing phases, unless a run says otherwise: BFGS moves the atoms and the cell together, in steps of up to 0.15 Å, until the forces are under 0.003 eV/Å or ten energies in a row lie within 0.04 meV per atom. It stops after 300 steps, or fewer in a cell of over 20 atoms, and has then settled only if its energy moved by under 2 meV per atom in the last fifth of those steps."], "values": {"volume_in_a_learned_potential_at_its_own_relaxed_structure_in_Å³_per_atom": 15.94, "formation_energy_in_a_learned_potential_at_its_own_relaxed_structures_in_eV_per_atom": -3.076, "energy_above_competing_phases_in_a_learned_potential_at_its_own_relaxed_structures_in_meV_per_atom": -103}, "structure": {"cell": {"a": 5.047}, "sites": [["Eu", "4a", 0, 0, 0], ["O", "4b", 0.5, 0.5, 0.5]], "relaxed_in": "r²SCAN", "starting_structure": "a measured one from the Crystallography Open Database"}, "notes_on_the_results": {"notes": ["Learned potentials relaxed the crystal again, with its symmetry kept, so the structure and all values here come from their relaxations and not from DFT's. They give no moments and no gap. This is PET-OMATPES's structure.", "Relaxed EuO: space group Fm-3m, 2 atoms in the primitive cell, 15.94 Å³ per atom, 8.75 g/cm³", "{\"group\": \"Fm-3m\", \"cell\": {\"a\": 5.033}, \"sites\": [[\"Eu\", \"4a\", 0, 0, 0], [\"O\", \"4b\", 0.5, 0.5, 0.5]]}", "Neighbours: Eu has 6 O at 2.52 Å [EuO₆ octahedron]. O has 6 Eu at 2.52 Å. The shortest Eu–Eu distance is 3.56 Å.", "PET-OMATPES | r²SCAN | Fm-3m | 15.94 | −3.076 | −103 | −11", "PET-OMat | PBE | Fm-3m | 16.40 | −2.803 | −88 | −12", "MACE-MPA-0 | PBE | Fm-3m | 16.41 | −2.754 | −121 | −10", "Each potential's energies are on its own scale. It relaxed the elements too, and the listed phases that were likeliest to compete: one compound of another formula and 2 other structures of this formula. In PET-OMATPES the energy above these competing phases is −103 meV per atom, which is the height above the mixture.", "In each potential, the lowest mixture is 93% Eu₆O₇ (from our own calculations, space group C2/m) and 7% elemental Eu (space group Im-3m), by atoms. In each potential, the formula's lowest other listed structure is EuO (structure by analogy, space group P6_3/mmc, relaxed from Cmcm).", "Relaxing the crystal took 3 steps in PET-OMATPES (from PET-OMat's result), 3 steps in PET-OMat and 2 steps in MACE-MPA-0."]}, "run_times": {"this_calculation": ["The learned potentials MACE-MPA-0, PET-OMat and PET-OMATPES, relaxation in each, 7 runs: from 14 s (1 atom) to 32 s (32 atoms) on 4 vCPUs (AMD EPYC), summing to 2.3 min.", "The learned potentials MACE-MPA-0, PET-MAD, PET-OMat and PET-OMATPES, relaxation in each (8 atoms): 48 s on 4 vCPUs (AMD EPYC).", "Together these used 13 vCPU-minutes."]}}